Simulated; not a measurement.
{"formula": "Eu(NH3)2Br2", "space_group": "C2/m", "property": "relaxed structure and formation energy", "method": {"name": "r²SCAN+rVV10", "program": "dft", "known_error": "On molecular and organic crystals with hydrogen in our tests, none with a Hubbard U, it put 14 formation energies 0.1 eV per atom below their measured enthalpies, and made volumes 5% too small, on average. Its competing phases and elements may have used any of our builds. Put on one zero, their energies agreed within 0.13 meV per atom in nine of ten, but about one magnetic run in fifty ended in another state."}, "notes": ["A learned potential took the relaxation's first steps, and DFT finished it. No distortion of lower symmetry was looked for, except any that an order of spins or orbitals brings, so the crystal may be unstable against one.", "The hull is built from a list of measured and predicted phases of these elements, in the same method. Most of those were relaxed by a learned potential and then loosely by DFT, which in a few left the potential's cell as it was.", "The formation energy leaves out zero-point energy, which matters with so much hydrogen, and in our tests those of compounds rich in N–H bonds lay 0.06 to 0.19 eV per atom below their measured enthalpies.", "A label such as H1 counts that element's sites, in the structure's order.", "Our list of phases has no other structure of this formula, so none was compared.", "r²SCAN can make the volume of a compound of divalent Eu 5% too small.", "r²SCAN+rVV10 can choose the wrong magnetic order, or give one to a crystal that really has none."], "caution": "Some of these results are doubtful; see the notes after them.", "structure": {"cell": {"a": 13.477, "b": 4.442, "c": 6.116, "beta": 97.37}, "sites": [["Eu", "2a", 0, 0, 0], ["N", "4i", 0.1376, 0, 0.3461], ["H", "4i", 0.2066, 0, 0.2943], ["H", "8j", 0.1351, 0.1817, 0.447], ["Br", "4i", 0.3872, 0, 0.1916]], "relaxed_in": "r²SCAN+rVV10", "before_relaxation": {"source": "a guess, made by putting other elements into another crystal's structure, and relaxing or resizing it with learned potentials", "space_group": "C2/m", "cell": {"a": 14.007, "b": 4.491, "c": 6.346, "beta": 91.44}, "sites": [["Eu", "2a", 0, 0, 0], ["N", "4i", 0.131, 0, 0.3087], ["H", "4i", 0.1997, 0, 0.258], ["H", "8j", 0.1261, 0.1791, 0.4069], ["Br", "4i", 0.3945, 0, 0.2141]]}}, "values": {"formation_energy_eV_per_atom": -0.922, "energy_above_hull_meV_per_atom": 0, "cohesive_energy_eV_per_atom": 3.56, "band_gap_eV": 0.63, "gap_is_direct": true, "least_direct_gap_eV": 0.63, "density_g_per_cm3": 3.16, "volume_Å3_per_atom": 16.5, "magnetic_order": "ferromagnetic", "kind_of_order_is_decided_in_this_method": false, "net_moment_μB_per_formula_unit": 7.0, "dimensions_of_bonding": 1, "is_polar": false, "nearest_neighbours_Å": {"N–H": 1.02, "H–Br": 2.59, "Eu–N": 2.63}, "neighbours": {"Eu": "2 N at 2.63 Å (180° apart) and 4 Br at 3.01 Å [EuN₂Br₄ octahedron, angles 85 to 95°]", "N": "3 H at 1.02 Å and 1 Eu at 2.63 Å", "H1": "1 N at 1.02 Å, facing 1 Br at 2.59 Å (N–H···Br 176°)", "H2": "1 N at 1.02 Å, facing 1 Br at 2.67 Å (N–H···Br 159°)", "Br": "1 H at 2.59 Å (bonded to another atom) and 2 Eu at 3.01 Å (Eu–Br–Eu 95°)"}, "lowest_mixture_of_other_formulas": [{"formula": "NH3", "space_group": "P2_13", "share_of_atoms": 0.727, "formation_energy_eV_per_atom": -0.365, "structure_is_from": "the Materials Project"}, {"formula": "EuBr2", "space_group": "P4/n", "share_of_atoms": 0.273, "formation_energy_eV_per_atom": -2.329, "structure_is_from": "the Materials Project"}], "energy_above_that_mixture_meV_per_atom": -22}, "notes_on_the_results": {"notes": ["Through its 2 N and 4 Br, Eu shares edges with 2 Eu.", "The strongest bonds, judged by their lengths, form chains, and the shortest contact between those is H–Br at 2.59 Å. Between atoms other than H it is N–Br at 3.61 Å.", "The formation energy is relative to distorted bcc Eu (antiferromagnetic in r²SCAN+rVV10), N₂ molecules, H₂ molecules and solid Br₂.", "The magnetic order is undecided, since the lowest states are too close to rank with confidence.", "The gap depends on the order: in r²SCAN+rVV10 and on the same k-points, another state, with opposed spins and no net moment, has a gap that is 0.07 eV wider.", "The band gap is direct, at Γ. Both edges of the gap belong to the majority spin. The valence bands are as high at the zone-boundary point k = (1, 0, −0.5), to within 0.01 eV. r²SCAN puts europium's filled 4f states too high, so the real gap may be much wider than r²SCAN's. Here k is in the reciprocal axes of the conventional cell."]}, "run_times": {"relaxation_and_ground_state": ["The learned potential PET-OMat, first guess at the structure, which DFT may not use (11 atoms): 9 s on 4 vCPUs (Intel Xeon).", "r²SCAN+rVV10 single point, 5 runs (11 atoms, spin-polarised): from 9 s to 12 s (both of those: 72 k-points, light settings) on 4 vCPUs, summing to 52 s.", "r²SCAN+rVV10 single point, 13 runs (spin-polarised): from 6 s (22 atoms, 36 k-points, light settings) to 13 s (22 atoms, 96 k-points, light settings) on 16 vCPUs (AMD EPYC), summing to 2.1 min.", "r²SCAN+rVV10 relaxation, 6 runs (spin-polarised): from 7 s (11 atoms, 120 k-points, 2 steps) to 30 s (11 atoms, 120 k-points, 11 steps) on 16 vCPUs (AMD EPYC), summing to 1.7 min.", "r²SCAN+rVV10 single point with band energies, 2 runs (11 atoms, 240 k-points, spin-polarised): 8 s (bands at 21 k-points) and 12 s (bands at 210 k-points) on 16 vCPUs (AMD EPYC).", "Together these used 70 vCPU-minutes."]}}